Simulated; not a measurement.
{"formula": "LaRh2Sn", "space_group": "R-3m", "property": "Mössbauer parameters", "of": {"nucleus": "119Sn"}, "method": {"name": "r²SCAN", "program": "dft", "known_error": "In our tests its isomer shifts missed 27 measured ones by 0.12 mm/s on average, and its splittings were typically a quarter off, and too large for tin(II)."}, "notes": ["The parameters are for atoms at rest. Velocities are for the γ ray of 23.87 keV. The splitting has the sign of eQVzz, for the excited level's tabulated quadrupole moment Q of −132 mb (Stone, IAEA, INDC(NDS)-0833, 2021).", "The isomer shift is against CaSnO₃ or SnO₂, from the density at the nucleus by a straight line that is fitted to the measured shifts of 27 sites. How well it ranks similar crystals hasn't been tested.", "Spin–orbit coupling is left out, which can move the gradients at and beside Sn. In our tests it moved some heavy elements' by next to nothing, and Bi's in Bi₂Se₃ by over half."], "structure": {"cell": {"a": 4.553, "c": 14.427}, "sites": [["La", "3a", 0, 0, 0], ["Rh", "6c", 0, 0, 0.2049], ["Sn", "3b", 0, 0, 0.5]], "relaxed_in": "r²SCAN", "starting_structure": "a calculated one from the Alexandria database"}, "values": {"sites": {"Sn": {"isomer_shift_mm_per_s": 1.61, "quadrupole_splitting_mm_per_s": -1.44, "Vzz_1e21_V_per_m2": 17.3, "asymmetry": 0, "Vzz_axis": "along c"}}}, "ground_state": {"method": "r²SCAN", "program": "dft", "energy_above_hull_meV_per_atom": 49, "magnetic_order": "none"}, "notes_on_the_results": {"notes": ["By Löwdin's projections, Sn's valence shell holds 1.32 s and 2.79 p electrons, of which the p orbital along the axis of Vzz holds 0.88 electrons, and the two across it 0.95 each on average. These counts move charge from anions to cations, so they compare only between sites with like neighbours, and to about 0.03 electron. In our tests an imbalance of under 0.2 electron followed the gradient poorly. In a few test crystals an s electron was worth about +3.6 mm/s of shift, and a p electron −0.4.", "The remaining notes are on the crystal's structure and ground state.", "Another structure of this formula, one from Alexandria in space group P6_3/mmc, lies 10 meV per atom below the crystal."]}, "run_times": {"this_property": ["r²SCAN single point with electric field gradients, 2 runs (4 atoms): 17 s (5,488 k-points) and 40 s (12,800 k-points) on 16 vCPUs (Intel Xeon).", "r²SCAN single point (4 atoms, 2,700 k-points): 38 s on 4 vCPUs (Intel Xeon).", "Together these used 18 vCPU-minutes."]}}